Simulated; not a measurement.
{"formula": "C6H14Cl4N2Pd", "space_group": "P-1", "property": "effective masses", "method": {"name": "r²SCAN+rVV10 without spin–orbit coupling or phonons, as the bare bands' conductivity masses, averaged over each edge's carriers at 300 K", "program": "The DFT code and BoltzTraP2 26.3.1"}, "notes": ["A carrier's mass is the harmonic mean over directions.", "The distance to the next band is the least at one k-point, among the states within 0.1 eV of the edge.", "A density-of-states mass gives the effective density of states at 300 K, and can lie under the conductivity mass where a band isn't parabolic.", "Values are capped at 50 mₑ. A heavier mass is only rough, and the interpolation's noise can make it far too light.", "Coordinates of k are in the reciprocal axes of the conventional cell."], "caution": "Some of these results are doubtful; see the notes after them.", "structure": {"cell": {"a": 6.576, "b": 6.831, "c": 13.34, "alpha": 77.58, "beta": 81.57, "gamma": 72.54}, "sites": [["N", "2i", 0.179, 0.4867, 0.176], ["N", "2i", 0.4093, 0.329, 0.3213], ["H", "2i", 0.0329, 0.6569, 0.725], ["H", "2i", 0.0801, 0.3848, 0.7233], ["H", "2i", 0.084, 0.5534, 0.1153], ["H", "2i", 0.1429, 0.2888, 0.4241], ["H", "2i", 0.1755, 0.5462, 0.3965], ["H", "2i", 0.2117, 0.7675, 0.2012], ["H", "2i", 0.2141, 0.1917, 0.1414], ["H", "2i", 0.3618, 0.5607, 0.7828], ["H", "2i", 0.3477, 0.0542, 0.306], ["H", "2i", 0.3937, 0.6588, 0.1016], ["H", "2i", 0.4324, 0.2983, 0.0939], ["H", "2i", 0.4061, 0.9088, 0.7588], ["H", "2i", 0.5023, 0.3945, 0.6929], ["H", "2i", 0.5063, 0.2649, 0.3821], ["Pd", "1a", 0, 0, 0], ["Pd", "1b", 0, 0, 0.5], ["C", "2i", 0.0406, 0.4664, 0.2752], ["C", "2i", 0.1831, 0.411, 0.3636], ["C", "2i", 0.317, 0.2754, 0.1595], ["C", "2i", 0.3174, 0.6241, 0.1788], ["C", "2i", 0.4254, 0.1669, 0.2584], ["C", "2i", 0.4833, 0.5064, 0.256], ["Cl", "2i", 0.0604, 0.0324, 0.6611], ["Cl", "2i", 0.1581, 0.6918, 0.9389], ["Cl", "2i", 0.2567, 0.1502, 0.9041], ["Cl", "2i", 0.3387, 0.7698, 0.4851]], "relaxed_in": "r²SCAN+rVV10", "starting_structure": "a measured one from the Crystallography Open Database"}, "values": {"electron_mass_mₑ": 4.4, "electron_masses_by_direction_mₑ": {"along [1−10]": 1.5, "at 16° from [110]": "over 50", "at 15° from the normal to the ab plane": "over 50"}, "electron_density_of_states_mass_mₑ": 9.2, "effective_density_of_conduction_states_at_300_K_per_cm3": 7e+20, "conduction_bottom_at": "near k = (0.25, 0.25, 0.5)", "distance_to_the_next_conduction_band_eV": 0.16, "hole_mass_mₑ": 15, "hole_masses_by_direction_mₑ": {"along a": 5.1, "at 10° from the normal to the ac plane": "over 50", "normal to the ab plane": "over 50"}, "hole_density_of_states_mass_mₑ": 11, "effective_density_of_valence_states_at_300_K_per_cm3": 9.7e+20, "valence_top_at": "zone-boundary point k = (0.5, 0, 0)", "distance_to_the_next_valence_band_eV": 0.08}, "ground_state": {"method": "r²SCAN+rVV10", "program": "dft", "energy_above_hull_meV_per_atom": 132, "magnetic_order": "none"}, "notes_on_the_results": {"notes": ["The conduction band comes within 0.02 eV of its bottom at the zone-boundary point k = (0.5, 0.5, 0.5) too.", "Electrons, whose edge lies at a point near k = (0.25, 0.25, 0.5): 1.46 mₑ along [1−10], 1400 at 16° from [110] and 2700 at 15° from the normal to the ab plane, with a harmonic mean of 4.37. Their band comes within 0.02 eV of that edge at the zone-boundary point k = (0.5, 0.5, 0.5), where the gap counts as direct. Their density-of-states mass, with all bands and valleys, is 9.24 mₑ. At the edge's own wavevector, the next band lies 0.36 eV higher. Among the states within 0.1 eV of the edge, that vertical distance falls to about 0.16 eV.", "The valence band comes within 0.02 eV of its top at the zone-boundary point k = (0.5, 0.5, 0.5) too.", "Holes, whose edge lies at the zone-boundary point k = (0.5, 0, 0): 5.14 mₑ along a, 330 at 10° from the normal to the ac plane and 1000 normal to the ab plane, with a harmonic mean of 15.1. Their band comes within 0.02 eV of that edge at the zone-boundary point k = (0.5, 0.5, 0.5), where the gap counts as direct. Their density-of-states mass, with all bands and valleys, is 11.4 mₑ. At the edge's own wavevector, the next band lies 0.18 eV lower. Among the states within 0.1 eV of the edge, that vertical distance falls to about 0.08 eV.", "The gap of these bands, 1.83 eV, is well under HSE06's with spin–orbit coupling, 3.12, so their edges may be other states than the real ones, or have other shapes.", "The remaining notes are on the crystal's structure and ground state.", "In our tests on crystals of molecules, so narrow a gap in r²SCAN+rVV10 was typically 25 to 40% narrower than HSE06's."], "on_the_method": {"known_error": "We have no test on crystals of molecules or on bands as narrow as its electrons' and holes', whose masses depend strongly on the functional, and whose real carriers often hop as small polarons."}}, "run_times": {"this_property": ["r²SCAN+rVV10 single point with band energies, 6 runs (54 atoms, 24 k-points): from 18 s (bands at 1 k-point) to 1.7 min (bands at 320 k-points) on 16 vCPUs, summing to 5.5 min.", "BoltzTraP2, band interpolation and Boltzmann transport (54 atoms, 8 bands, 593 irreducible k-points): 8 s on 4 vCPUs (AMD EPYC).", "Together these used 89 vCPU-minutes."]}}